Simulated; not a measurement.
{"formula": "MgSeO4", "space_group": "Pnma", "property": "point defect", "of": {"defect": "interstitial H"}, "method": {"name": "HSE06 supercell at one k-point, with the atoms held where r²SCAN left them after a search in PBEsol, and corrected for its size", "program": "VASP 6.6.1, with our DFT code for the band gap and the permittivities, and pydefect 0.10.1 for the correction"}, "notes": ["Charges from +1 to −1 were calculated, in a supercell of 96 atoms whose images lie 11.3 Å apart. There, at one mean-value k-point, away from Γ, VASP relaxed eleven defect structures with PBEsol, and then, with r²SCAN, the best at each charge that the defect held. A relaxation stops, often at its first step in the second functional, once it is predicted to gain under 4 meV more in the first or 8 meV in the second, and that gain is counted. One that runs out of steps may have up to 50 meV left. The size correction (after Kumagai and Oba) uses a static permittivity of 7.2 to 8.5 by axis.", "Only its likeliest places were calculated, so a lower one may have been missed. Only the nearest neighbours are listed, so longer bonds may be left out.", "The remaining notes are on the crystal's structure and ground state.", "The gap in r²SCAN is typically 20 to 30% too narrow, by our tests."], "caution": "Some of these results are doubtful; see the notes after them.", "structure": {"cell": {"a": 9.035, "b": 6.712, "c": 4.918}, "sites": [["Mg", "4a", 0, 0, 0], ["Se", "4c", 0.1808, 0.25, 0.4756], ["O", "4c", 0.1219, 0.25, 0.7941], ["O", "4c", 0.3644, 0.25, 0.4444], ["O", "8d", 0.1247, 0.0467, 0.3281]], "relaxed_in": "r²SCAN", "starting_structure": "a calculated one from the Materials Project"}, "values": {"host_band_gap_eV": 5.63, "stable_charges": [1, -1], "transition_levels": [{"charges": "+1/-1", "above_valence_band_eV": 3.42, "below_conduction_band_eV": 2.21}]}, "ground_state": {"method": "r²SCAN", "program": "our DFT code", "energy_above_hull_meV_per_atom": 0, "magnetic_order": "none"}, "notes_on_the_results": {"notes": ["VASP then ran HSE06 on four of the defect's structures and on the perfect cell, with the atoms held. Those are the states that were stable in r²SCAN or might become so, and the hybrid hasn't tested any other charge. The valence-band top is the perfect cell's highest level, moved by r²SCAN's step from its k-point to the true top, and the gap of 5.6 eV is HSE06's by our DFT code.", "As the Fermi level rises through the gap, the defect's charge goes from +1 to −1. (+1/−1) lies 3.42 eV above the valence-band top and 2.21 eV below the conduction-band bottom. It takes more than one electron at once (negative U), and there the charge 0 lies 0.11 eV higher.", "Counting from the valence-band top, the study from r²SCAN's energies, in the same gap, has (+1/0) at 3.28 eV; (0/−1) at 3.39 eV.", "At a charge of +1, it has 1 O at 1.06 Å. At a charge of −1, it has 1 O at 0.97 Å, and one O atom has moved 0.8 Å off its site.", "In r²SCAN the lowest state at a charge of −1 came from the proton's own structure, and lies 2.46 eV below the best from the other starting structures. From +1 to that state the H stays bonded to O, and one Se–O bond lengthens from 1.74 to 2.67 Å.", "HSE06 often makes so wide a gap too narrow, by a few tenths of an eV or, in the widest, by over 2 eV, so levels may lie further from one edge or both than is given, and one just inside the true gap may be missed.", "Another form of this crystal is 2 meV per atom lower, so this one may be unstable to a distortion that this supercell can't hold."], "on_the_method": {"known_error": "This sort of defect wasn't checked systematically, but donors' levels deeper than 0.1 eV were 0.3 eV from measured ones on average, and anion vacancies' 0.5 eV."}}, "run_times": {"this_property": ["Our DFT code, r²SCAN single point (24 atoms, 36 k-points): 13 s on 4 vCPUs (AMD EPYC).", "Our DFT code, HSE06 single point with band energies (24 atoms, 16 k-points, bands at 2 k-points): 80 s on 16 vCPUs (AMD EPYC).", "Our DFT code, r²SCAN single point with band energies (24 atoms, 90 k-points, bands at 4 k-points): 21 s on 4 vCPUs (AMD EPYC).", "Our DFT code, r²SCAN DFPT Γ-point phonons, permittivity and Born charges with their ground state (24 atoms, 36 k-points, further k-points of its own for the field's response): 57 s on 16 vCPUs (AMD EPYC).", "pydefect, finite-size charge corrections, 15 runs: 2 to 5 s each on 4 vCPUs, summing to 47 s.", "Its runs, timed or not, include those on the perfect crystal, and the semilocal search for the defect's structures."]}}